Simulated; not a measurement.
{"formula": "Ga4AsP3", "space_group": "P-43m", "property": "thermal expansion", "method": {"name": "the quasi-harmonic approximation to first order (Grüneisen's relation), by finite displacements in r²SCAN", "program": "The DFT code for the forces and stresses, with our own scripts for the phonons and their sums", "known_error": "In our test of r²SCAN on 31 insulators without moments, mostly simple and all bonded in three dimensions, the mean coefficient near 300 K was typically 9% from the measured one, and nine in ten were within 20%."}, "notes": ["The phonons are frozen waves at 2 special wavevectors, in supercells of up to 32 atoms, with the crystal pulled and pushed by up to 0.8%.", "The modes and the stiffness are kept as at 0 K, so above 300 K a real crystal's coefficient usually rises further than these do.", "The full quasi-harmonic approximation, which lets the crystal soften as it swells and here, as a simplification, takes each frequency as a straight line in the strain, tends to overshoot in insulators.", "In our test, a finer set of wavevectors typically moved the Grüneisen parameter of a group of modes by under 0.1, but by up to 0.4, and its mean frequency by up to 6%.", "The listed modes are at the volume of 0 K, and their Grüneisen parameters are for pressure from all sides. A single mode's is less sure than a group's, above all at a low frequency.", "Left out are defects, melting and other changes of phase, and any anharmonicity beyond the modes' shift with strain.", "A mean coefficient is over the directions, and at one temperature unless a range is named. The bulk moduli are Reuss's bound. Those at 0 and 300 K are the static lattice's at those temperatures' volumes, so they have only the softening that comes from swelling. The modes are grouped by frequency, and their Grüneisen parameters are weighted by heat capacity. Those, the thermal pressures and any compliances are at the volume of 0 K with zero-point motion, and the mean coefficient is the thermal pressure over three times the modulus there.", "Wavevectors q are in the reciprocal axes of the conventional cell.", "The remaining notes are on the crystal's structure and ground state.", "The gap in r²SCAN is typically 20 to 30% too narrow, by our tests."], "values": {"mean_linear_expansion_at_300_K_1e-6_per_K": 5.6, "mean_linear_expansion_by_temperature_1e-6_per_K": {"100 K": 1.8, "200 K": 4.6, "300 K": 5.6, "400 K": 6.1, "500 K": 6.3, "700 K": 6.5, "1000 K": 6.6, "1300 K": 6.7}, "mean_linear_expansion_from_300_to_1000_K_1e-6_per_K": 6.4, "fully_quasi_harmonic_expansion_at_300_K_1e-6_per_K": 5.7, "mean_gruneisen_parameter_at_300_K": 0.79, "mean_frequency_by_third_of_the_modes_cm-1": {"lowest": 101, "middle": 238, "highest": 358}, "gruneisen_parameter_by_third_of_the_modes": {"lowest": 0.0, "middle": 1.1, "highest": 1.3}, "part_of_mean_expansion_by_third_of_the_modes_1e-6_per_K": {"lowest": 0.1, "middle": 2.7, "highest": 2.8}, "thermal_pressure_at_300_K_MPa_per_K": 1.4, "zero_point_swelling_percent_of_volume": 0.44, "volume_at_300_K_Å3_per_atom": 21.0, "density_at_300_K_g_per_cm3": 4.42, "static_bulk_modulus_GPa": 84, "bulk_modulus_at_0_K_GPa": 82, "bulk_modulus_at_300_K_GPa": 82, "heat_capacity_at_constant_pressure_at_300_K_J_per_K_mol_atoms": 22.2, "specific_heat_at_300_K_J_per_g_K": 0.398, "calculated_wavevectors": [{"at": "q = (1/4, 1/4, 0)", "percent_of_zone": 50.0, "modes_as_cm-1_and_gruneisen_parameter": [[58, -0.1], [77, 0.4], [101, -0.6], [105, -0.1], [110, 0.4], [112, 0.0], [118, 0.0], [121, 0.7], [137, 0.3], [207, 1.11], [207, 1.06], [222, 1.07], [256, 1.35], [263, 1.34], [267, 1.35], [337, 1.38], [337, 1.38], [344, 1.33], [348, 1.46], [349, 1.42], [365, 1.33], [371, 1.31], [371, 1.3], [381, 1.17]]}, {"at": "q = (1/2, 1/4, 1/4)", "percent_of_zone": 50.0, "modes_as_cm-1_and_gruneisen_parameter": [[79, -0.5], [87, -0.3], [92, 0.0], [97, 0.2], [103, -0.1], [104, -0.1], [121, 0.2], [130, 0.3], [181, 1.0], [187, 1.04], [206, 0.99], [209, 0.99], [259, 1.39], [262, 1.34], [268, 1.36], [336, 1.36], [338, 1.37], [344, 1.39], [349, 1.43], [349, 1.43], [363, 1.29], [370, 1.29], [373, 1.34], [377, 1.23]]}]}, "structure": {"cell": {"a": 5.505}, "sites": [["Ga", "4e", 0.2542, 0.2542, 0.2542], ["As", "1a", 0, 0, 0], ["P", "3c", 0, 0.5, 0.5]], "relaxed_in": "r²SCAN", "starting_structure": "an ordered model of a disordered alloy, made by putting other elements into a structure from the Materials Project or the Crystallography Open Database and relaxing it with the learned potential PET-OMat"}, "ground_state": {"method": "r²SCAN", "program": "dft", "energy_above_hull_meV_per_atom": 6, "magnetic_order": "none"}, "notes_on_the_results": {"notes": ["The wavevectors were chosen by the learned potentials PET-OMAD and PET-MAD, which give 5.0 and 6.5 × 10⁻⁶/K for the mean coefficient, on structures that the potentials relaxed and DFT didn't. In our tests such a set typically missed a denser one's mean coefficient by 1%, and one time in ten by 4%.", "Modes with a negative Grüneisen parameter cancel 5% of what the rest adds to the mean coefficient.", "In DFT the crystal has no imaginary mode at the wavevectors that were calculated for these numbers, near the volume that zero-point motion gives it. It is stable throughout the zone in the learned potentials PET-OMAD, PET-MAD and PET-OMat, on structures that the potentials relaxed and DFT didn't.", "A separate calculation of its harmonic spectrum, by frozen waves, found no imaginary mode at its own wavevectors."]}, "run_times": {"this_property": ["The learned potential PET-OMAD, relaxation, and quasi-harmonic phonons in supercells (8-atom unit cell): 69 s on 4 vCPUs (AMD EPYC).", "The learned potential PET-MAD, relaxation, and quasi-harmonic phonons in supercells (8-atom unit cell): 81 s on 4 vCPUs (AMD EPYC).", "The learned potential PET-OMat, relaxation, and quasi-harmonic phonons in supercells (8-atom unit cell): 43 s on 4 vCPUs (Intel Xeon).", "r²SCAN single point, 8 runs (8 atoms, 128 k-points): 8 to 11 s each on 4 vCPUs (AMD EPYC), summing to 80 s.", "r²SCAN single point, 28 runs (32 atoms): from 21 s (32 k-points) to 39 s (36 k-points) on 16 vCPUs (AMD EPYC), summing to 13 min.", "Together these used 3.7 vCPU-hours."]}}